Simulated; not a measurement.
{"formula": "ZrAu", "space_group": "P4/nmm", "property": "plasma frequency and Fermi velocity", "method": {"name": "r²SCAN", "program": "The DFT code and BoltzTraP2 26.3.1", "known_error": "In our tests on 28 metals, its plasma frequencies missed the measured ones by 13% in the median and were mostly too high, most of all in the magnets Fe and FeSn, at 1.7 and 2.6 times the measured."}, "notes": ["BoltzTraP2 interpolated the bands from 224 irreducible k-points. The sums over the Fermi surface are at 300 K, without spin–orbit coupling. The plasma frequency is Drude's, unscreened. All electrons are taken to have one mean free path λ, which isn't calculated. Correlations that make electrons heavier are left out."], "values": {"plasma_frequency_eV": 4.46, "rms_fermi_velocity_1e5_m_per_s": 5.4, "resistivity_times_mean_free_path_1e-16_ohm_m2": 13.9, "lowest_plasma_frequency_eV": 3.91, "highest_plasma_frequency_eV": 4.71, "resistivity_times_mean_free_path_along_best_axis_1e-16_ohm_m2": 12.3, "resistivity_times_mean_free_path_along_worst_axis_1e-16_ohm_m2": 18.7}, "structure": {"origin_choice": 2, "cell": {"a": 3.54, "c": 6.357}, "sites": [["Zr", "2c", 0.25, 0.25, 0.1512], ["Au", "2c", 0.25, 0.25, 0.6274]], "relaxed_in": "r²SCAN", "starting_structure": "a calculated one from the Open Quantum Materials Database"}, "ground_state": {"method": "r²SCAN", "program": "dft", "energy_above_hull_meV_per_atom": 0, "magnetic_order": "none"}, "notes_on_the_results": {"notes": ["The plasma frequency is 4.71 eV in the ab plane and 3.91 along c, with a root mean square of 4.46. On their own k-mesh, these sums have 0.52 states per eV and atom at the Fermi level.", "The resistivity times λ is 12.3 × 10⁻¹⁶ Ω m² in the ab plane and 18.7 along c, with a harmonic mean of 13.9."]}, "run_times": {"this_property": ["r²SCAN single point with band energies, 3 runs (4 atoms, 512 k-points): from 8 s (bands at 90 k-points) to 12 s (bands at 224 k-points) on 4 vCPUs (AMD EPYC), summing to 31 s.", "BoltzTraP2, band interpolation and Boltzmann transport, 2 runs (4 atoms, 2 bands): 5 s (90 irreducible k-points) and 5 s (224 irreducible k-points) on 4 vCPUs (AMD EPYC).", "Together these used 2.7 vCPU-minutes."]}}